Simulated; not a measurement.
{"material": "amorphous SiO₂/largely crystalline HfO₂ with an oxide layer of 75% Dy and 25% Tl", "family": "dipole layers between amorphous silica and largely crystalline hafnia", "design": {"dopant": "Tl", "codopant": "Dy", "share": 75}, "added_cations_1e14_per_cm2": {"Dy": 5.44, "Tl": 1.81}, "method": "Learned potentials made this structure. NEP89 quenched the two films, and PET-MAD relaxed them, and then, with every mass set to 25 u, melted the middle of the stack at 5000 K, held it at 3200 K for 4.5 ps, cooled it to 1400 K in 9 ps and then to 100 K, and relaxed it. r²SCAN in our DFT code at 500 eV (PAW, Γ point, dipole correction) then relaxed it for up to 12 steps, towards 0.12 eV/Å. Atoms tagged 0 stayed where the potentials put them, and those tagged 2 moved as one body. The undoped stacks' and crystalline oxides' values were calculated beforehand in our DFT code, with the same PAW files. A threshold shift is the vacuum step of a blank, which is the same stack with a layer of HfO₂, less this stack's. The learned potential is poor for open 4f shells, so it melted Y in place of Dy, and only the DFT relaxation tells the two apart. There Dy is trivalent, with its 4f electrons held in the core, so their levels are left out of the gap.", "check_against_measurements": "This method missed its check: for six elements, differences between mean shifts were 0.32 V off, where 0.25 was allowed and predicting no change gives 0.44. That supports a large change's direction, and not its size. The other quantities are unchecked. Measured with Dy alone, in other stacks: about −0.25 V from a 1 nm cap, of which an unknown share reached the interface (Van Elshocht et al., Journal of Vacuum Science and Technology B 27, 209, 2009). No measured shift was compared for Tl.", "limits": "There is no silicon channel, gate metal or fixed charge, and the layer was put at the interface by hand. The potentials have no explicit long-range electrostatics. PET-MAD's energies favour large dipoles more than r²SCAN's do, so it probably exaggerates differences between layers. The slab's free faces can set its gap. The melt's height is fixed by an assumed volume for each oxide, which the added thickness mostly repeats.", "note": "This is one small glass. Its step scatters from glass to glass by 0.6 to 1.2 V, depending on the layer, so only the mean of many is a prediction. A state's shares are as our DFT code divides it among the atoms, and another division would give other shares.", "caution": "Some of these results are doubtful; see the notes after them.", "zero_of_the_shifts": "The blank only adds HfO₂ to HfO₂, which should shift nothing, yet its vacuum step lies 0.26 ± 0.05 V from that of the stack with no layer, for an unknown cause. So the zero of these shifts is unsure by about that much, and those from the blank were mostly more negative than the measured ones.", "threshold_shift_of_all_cells_V": {"mean": -0.504, "standard_error": 0.078, "cells": 124, "mean_from_the_stack_with_no_layer": -0.222}, "r2SCAN": {"vacuum_step_hafnia_less_silica_eV": -0.995, "slab_gap_eV": 3.67, "highest_filled_state_shares": {"Si": 0.0, "O": 0.92, "Hf": 0.07, "Dy": 0.0, "Tl": 0.0}, "lowest_empty_state_shares": {"Si": 0.01, "O": 0.4, "Hf": 0.03, "Dy": 0.29, "Tl": 0.29}, "threshold_shift_V": -1.026, "largest_force_left_eV_per_angstrom": 0.091, "dopants": {"Dy": {"effective_coordination_number": 4.42, "oxygen_bond_angstrom": 2.234, "share_of_its_oxygens_on_Si": 0.6, "share_of_its_oxygens_on_Hf": 0.35}, "Tl": {"effective_coordination_number": 3.13, "oxygen_bond_angstrom": 2.68, "share_of_its_oxygens_on_Si": 0.57, "share_of_its_oxygens_on_Hf": 0.57}}, "Si_O_Si_bridges": 42, "oxygens_on_one_Si": 12, "O_O_bonds": 0}, "structure_from_the_learned_potentials": {"cell_angstrom": [10.5, 10.5, 29.0], "elements": "Si O O Si O O Si O O O O O O O O O O O Si Si O Si O O O O Si Si O O Si O O Si Si O Si O Si Si O O O O Si Si O O O O O O O Si Si O O O Si Si Si O O Si O O O Si O O O Si O Hf Hf O Hf O O O Hf O O Hf O O O O O O Hf Hf Hf O O O O Hf O Hf Hf O O Hf Hf O O Hf O Hf Hf O Hf O Hf O Hf O O O O O Hf O O Hf O O O Hf O O O O O O O O O O O Hf O Hf O O O Dy Dy O Tl O O Dy O Dy O Dy O Dy Tl O", "tags": "110110010111001001101111011001000100010100000111100100100011011010001010111222122112212221121211222211121221122221121111221122121121211221221112111111111111111111", "positions_angstrom": [[5.247, 9.266, 10.898], [3.388, 6.729, 9.682], [6.627, 9.704, 5.321], [10.147, 3.692, 11.836], [5.543, 4.915, 14.006], [6.718, 4.893, 7.515], [4.509, 2.993, 8.228], [5.883, 2.923, 9.088], [7.6, 8.615, 7.613], [8.113, 6.494, 12.075], [4.013, 5.398, 11.84], [6.7, 8.82, 10.23], [5.556, 5.339, 5.178], [1.045, 4.351, 5.839], [4.162, 9.799, 9.791], [8.348, 3.036, 8.178], [1.243, 9.675, 5.452], [7.512, 4.683, 10.107], [1.318, 8.834, 11.973], [0.204, 8.68, 6.229], [2.172, 7.404, 11.982], [2.69, 2.613, 16.388], [1.649, 2.95, 15.169], [9.064, 9.46, 9.772], [4.457, 6.346, 7.298], [3.88, 3.776, 16.506], [3.519, 6.815, 11.29], [7.862, 9.688, 6.398], [9.864, 2.401, 6.142], [2.163, 1.936, 10.368], [4.021, 10.445, 8.338], [7.293, 3.114, 5.73], [2.915, 6.08, 5.205], [0.823, 2.156, 9.541], [3.371, 5.82, 8.36], [4.822, 3.277, 6.649], [7.117, 3.914, 8.759], [9.959, 5.112, 11.026], [1.555, 5.878, 6.094], [8.527, 5.812, 10.689], [3.652, 4.265, 8.778], [3.831, 10.454, 5.218], [1.917, 5.953, 7.676], [3.85, 1.557, 8.427], [6.113, 4.17, 6.176], [4.19, 4.502, 13.205], [4.697, 7.916, 11.601], [10.373, 8.622, 12.67], [5.357, 10.447, 11.945], [1.891, 1.73, 6.07], [5.171, 9.845, 7.356], [1.104, 9.197, 10.375], [8.015, 0.734, 6.887], [0.844, 2.901, 6.575], [1.419, 4.252, 14.16], [9.223, 9.119, 5.72], [2.683, 10.059, 7.502], [0.941, 3.118, 8.188], [0.114, 9.715, 9.23], [7.927, 8.438, 9.183], [2.395, 0.167, 6.016], [0.224, 5.249, 14.621], [3.231, 1.087, 16.52], [8.362, 2.306, 6.708], [0.25, 0.771, 8.905], [4.749, 7.971, 5.299], [0.517, 7.113, 5.837], [4.431, 6.442, 5.683], [8.497, 6.964, 9.514], [0.293, 8.938, 7.836], [10.185, 2.606, 10.638], [5.069, 9.499, 5.757], [7.707, 9.056, 17.884], [6.215, 2.148, 19.759], [9.237, 0.413, 18.097], [3.674, 9.188, 22.003], [4.791, 7.44, 22.291], [6.156, 0.437, 23.764], [2.532, 5.988, 18.579], [3.672, 5.694, 22.003], [4.789, 0.439, 22.289], [5.005, 5.527, 18.274], [7.51, 0.652, 19.322], [7.454, 9.182, 23.392], [3.674, 2.191, 22.001], [10.118, 5.576, 18.091], [8.924, 5.686, 22.003], [6.2, 2.183, 21.805], [8.599, 0.433, 23.814], [5.071, 3.997, 20.24], [9.003, 7.385, 18.262], [2.206, 9.187, 23.396], [0.914, 5.505, 19.731], [3.35, 3.941, 23.815], [0.799, 0.6, 18.117], [7.37, 3.78, 19.189], [8.598, 3.931, 23.813], [4.788, 3.942, 22.289], [8.603, 7.435, 23.82], [7.451, 2.182, 23.39], [3.662, 0.335, 18.408], [7.987, 0.003, 13.749], [7.953, 4.01, 15.826], [2.203, 2.189, 23.391], [3.983, 7.443, 18.171], [0.907, 3.939, 23.765], [8.925, 9.182, 22.002], [1.01, 9.502, 19.592], [9.131, 7.384, 16.127], [10.043, 7.434, 22.295], [10.039, 3.934, 22.29], [0.954, 9.178, 21.812], [7.454, 5.684, 23.392], [10.176, 9.022, 18.13], [6.471, 9.238, 19.568], [3.355, 7.441, 23.822], [0.89, 2.192, 19.548], [7.646, 7.429, 19.868], [4.681, 2.186, 18.488], [5.064, 9.334, 18.081], [6.202, 9.181, 21.808], [6.162, 7.435, 23.765], [3.62, 4.045, 18.703], [2.221, 3.861, 20.096], [6.157, 3.938, 23.763], [2.203, 5.69, 23.395], [2.383, 0.661, 19.935], [0.95, 2.183, 21.807], [9.628, 2.443, 18.16], [8.73, 4.154, 17.719], [6.201, 5.684, 21.807], [2.599, 8.905, 18.492], [0.951, 5.683, 21.809], [7.479, 5.905, 17.806], [10.13, 0.481, 20.217], [3.349, 0.44, 23.814], [8.923, 2.182, 21.999], [4.515, 7.15, 16.302], [0.912, 7.434, 23.77], [0.908, 0.439, 23.765], [5.102, 0.327, 20.164], [6.457, 5.713, 19.659], [5.08, 7.454, 19.992], [10.039, 0.433, 22.29], [0.048, 7.402, 20.044], [8.617, 0.707, 16.231], [1.051, 3.644, 12.678], [7.837, 9.128, 15.656], [8.302, 1.968, 14.472], [8.978, 3.474, 12.966], [1.057, 7.491, 15.56], [7.433, 7.74, 14.119], [2.862, 4.999, 14.092], [8.566, 5.796, 14.233], [2.259, 9.98, 12.629], [8.234, 8.804, 12.389], [10.204, 3.924, 20.184], [3.414, 1.21, 11.886], [1.982, 2.963, 17.844], [5.54, 5.247, 16.109], [4.219, 8.942, 14.338], [4.102, 2.928, 12.925]]}, "structure_after_r2SCAN": {"cell_angstrom": [10.5, 10.5, 29.0], "elements": "Si O O Si O O Si O O O O O O O O O O O Si Si O Si O O O O Si Si O O Si O O Si Si O Si O Si Si O O O O Si Si O O O O O O O Si Si O O O Si Si Si O O Si O O O Si O O O Si O Hf Hf O Hf O O O Hf O O Hf O O O O O O Hf Hf Hf O O O O Hf O Hf Hf O O Hf Hf O O Hf O Hf Hf O Hf O Hf O Hf O O O O O Hf O O Hf O O O Hf O O O O O O O O O O O Hf O Hf O O O Dy Dy O Tl O O Dy O Dy O Dy O Dy Tl O", "tags": "110110010111001001101111011001000100010100000111100100100011011010001010111222122112212221121211222211121221122221121111221122121121211221221112111111111111111111", "positions_angstrom": [[5.266, 9.261, 10.878], [3.386, 6.79, 9.634], [6.627, 9.704, 5.321], [10.233, 3.882, 11.719], [5.715, 4.818, 13.79], [6.718, 4.893, 7.515], [4.509, 2.993, 8.228], [5.884, 2.921, 9.086], [7.6, 8.615, 7.613], [8.154, 6.699, 11.952], [4.158, 5.397, 11.636], [6.699, 8.82, 10.182], [5.556, 5.339, 5.178], [1.045, 4.351, 5.839], [4.16, 9.823, 9.8], [8.348, 3.036, 8.178], [1.243, 9.675, 5.452], [7.505, 4.692, 10.115], [1.341, 8.814, 11.958], [0.204, 8.68, 6.229], [2.172, 7.372, 11.93], [2.847, 3.048, 16.135], [1.748, 3.286, 14.961], [9.069, 9.416, 9.78], [4.457, 6.346, 7.298], [3.999, 4.254, 16.238], [3.546, 6.829, 11.242], [7.862, 9.688, 6.398], [9.864, 2.401, 6.142], [2.151, 1.881, 10.338], [4.021, 10.445, 8.338], [7.293, 3.114, 5.73], [2.915, 6.08, 5.205], [0.813, 2.159, 9.532], [3.371, 5.82, 8.36], [4.822, 3.277, 6.649], [7.117, 3.914, 8.759], [9.984, 5.249, 10.858], [1.555, 5.878, 6.094], [8.51, 5.885, 10.622], [3.652, 4.265, 8.778], [3.831, 10.454, 5.218], [1.917, 5.953, 7.676], [3.85, 1.557, 8.427], [6.113, 4.17, 6.176], [4.334, 4.507, 13.003], [4.69, 7.944, 11.586], [10.382, 8.644, 12.666], [5.461, 10.469, 11.881], [1.891, 1.73, 6.07], [5.171, 9.845, 7.356], [1.111, 9.202, 10.366], [8.015, 0.734, 6.887], [0.844, 2.901, 6.575], [1.572, 4.563, 13.935], [9.223, 9.119, 5.72], [2.683, 10.059, 7.502], [0.941, 3.118, 8.188], [0.115, 9.712, 9.23], [7.921, 8.416, 9.16], [2.395, 0.167, 6.016], [0.465, 5.638, 14.407], [3.424, 1.537, 16.248], [8.362, 2.306, 6.708], [0.184, 0.778, 8.93], [4.749, 7.971, 5.299], [0.517, 7.113, 5.837], [4.431, 6.442, 5.683], [8.458, 6.926, 9.362], [0.293, 8.938, 7.836], [10.218, 2.704, 10.614], [5.069, 9.499, 5.757], [7.738, 9.516, 17.534], [6.313, 2.695, 19.452], [9.298, 1.026, 17.776], [3.74, 9.752, 21.684], [4.858, 8.004, 21.972], [6.223, 1.001, 23.445], [2.631, 6.524, 18.262], [3.739, 6.258, 21.684], [4.855, 1.003, 21.97], [5.119, 6.064, 17.906], [7.576, 1.173, 19.0], [7.521, 9.746, 23.073], [3.74, 2.755, 21.682], [10.235, 6.113, 17.8], [8.991, 6.25, 21.684], [6.267, 2.747, 21.486], [8.665, 0.997, 23.495], [5.154, 4.572, 19.92], [9.113, 7.923, 18.012], [2.272, 9.751, 23.077], [1.015, 6.049, 19.425], [3.416, 4.505, 23.496], [0.876, 1.147, 17.806], [7.448, 4.31, 18.877], [8.665, 4.495, 23.494], [4.855, 4.506, 21.97], [8.67, 7.999, 23.501], [7.518, 2.746, 23.071], [3.763, 0.85, 18.174], [8.123, 0.409, 13.468], [8.038, 4.638, 15.564], [2.27, 2.753, 23.072], [4.061, 7.967, 17.84], [0.974, 4.503, 23.446], [8.992, 9.746, 21.684], [1.06, 10.055, 19.252], [9.368, 7.816, 15.843], [10.109, 7.998, 21.976], [10.105, 4.498, 21.971], [1.021, 9.742, 21.493], [7.52, 6.248, 23.073], [10.194, 9.615, 17.774], [6.555, 9.763, 19.233], [3.422, 8.005, 23.503], [0.979, 2.736, 19.251], [7.734, 7.99, 19.602], [4.776, 2.72, 18.217], [5.125, 9.845, 17.764], [6.268, 9.745, 21.489], [6.228, 7.999, 23.446], [3.724, 4.592, 18.39], [2.302, 4.424, 19.776], [6.224, 4.502, 23.444], [2.27, 6.254, 23.076], [2.438, 1.182, 19.657], [1.017, 2.747, 21.488], [9.742, 3.012, 17.873], [8.826, 4.716, 17.439], [6.268, 6.248, 21.488], [2.671, 9.424, 18.217], [1.018, 6.247, 21.49], [7.606, 6.467, 17.555], [10.19, 1.047, 19.896], [3.416, 1.004, 23.495], [8.99, 2.746, 21.68], [4.559, 7.637, 15.942], [0.978, 7.998, 23.452], [0.974, 1.003, 23.446], [5.179, 0.858, 19.849], [6.533, 6.266, 19.349], [5.157, 7.978, 19.655], [10.106, 0.997, 21.971], [0.116, 7.974, 19.7], [8.543, 1.336, 15.951], [1.17, 3.946, 12.474], [8.189, 9.605, 15.372], [7.985, 2.446, 14.168], [9.09, 3.735, 12.867], [1.308, 7.859, 15.336], [7.476, 8.14, 13.98], [3.074, 5.181, 13.856], [8.856, 6.291, 14.098], [2.302, 9.956, 12.598], [8.25, 9.12, 12.216], [10.279, 4.493, 19.871], [3.451, 1.166, 11.81], [2.14, 3.41, 17.582], [5.655, 5.75, 15.737], [4.489, 9.65, 14.509], [4.156, 2.928, 12.774]]}, "notes_on_the_results": {"known_limit": "Where our DFT code holds a lanthanide's 4f shell in the core, it uses pslibrary's PAW files with an added f projector. That projector was set by agreement with VASP, so a repeat in VASP isn't wholly independent. "}, "run_times": ["melt and quench of 2 cells with the learned potential PET-MAD, 64 runs (162 atoms): 2,609 to 7,715 s each on 4 vCPUs (AMD EPYC, Intel Xeon).", "r²SCAN relaxation in our DFT code, 124 runs (162 atoms): 99 to 851 s each on 16 vCPUs (AMD EPYC, Intel Xeon).", "HSE06 single point in our DFT code, 4 runs (162 atoms): 441 to 795 s each on 16 vCPUs (AMD EPYC, Intel Xeon)."]}